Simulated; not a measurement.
{"formula": "LiEuPSe4", "space_group": "Ama2", "property": "relaxed structure and ground state", "method": {"name": "r²SCAN+D4", "program": "dft", "in_general": "The crystal is relaxed with density functional theory in a plane-wave PAW code, using r²SCAN+D4, with spin. That is r²SCAN, a meta-GGA functional, with the D4 correction for dispersion forces. DFT starts from a learned potential's guess (PET-MAD or PET-OMat) where that lies near the starting structure, and from the starting structure too where the guess goes far. A few collinear magnetic orders are tried wherever a moment survives, and the relaxation keeps the starting symmetry unless such an order lowers it. All this is at 0 K, for perfectly ordered crystals, without zero-point energy, spin–orbit coupling or a Hubbard U. D4 adds an attraction between pairs of atoms, whose strength goes by their elements, their numbers of neighbours and their estimated charges, and a term for triples. For many elements the pairs' strength can change abruptly with the number of neighbours, which put steps of up to 40 meV per atom in the energies of their measured crystals as we scaled the cells. Such steps turned up with Be, Na, Mg, K, Ca, Cr, Mn, Fe, Co, Ni, Rb, Sr, Tc, Ru, Pd, In, Sn, Cs, Ba, Eu, Re, Os, Tl and Pb, though seldom with some of them. Smaller ones, of up to about 7 meV per atom, also turned up with some of the other elements, most often Mo and W.", "caveats": ["r²SCAN can make the volume of a compound of divalent Eu 5% too small. It also binds trivalent Eu too weakly, by about 0.6 eV for each Eu atom beyond its usual error, in our test against measurement."]}, "notes": ["r²SCAN can make the volume of a compound of divalent Eu 5% too small. It also binds trivalent Eu too weakly, by about 0.6 eV for each Eu atom beyond its usual error, in our test against measurement.", "The dispersion term of r²SCAN+D4 can change abruptly with an atom's number of neighbours. As we scaled measured crystals' cells, this put steps of up to 4 meV per atom in the energies of some with Eu. We didn't check this crystal or its elements' references for such a step. One could make its cell and energy wrong."], "caution": "Some of these results are doubtful; see the notes after them.", "values": {"volume_Å3_per_atom": 25.35, "density_g_per_cm3": 4.73, "formation_energy_eV_per_atom": -1.051, "band_gap_eV": 0.13, "least_direct_gap_eV": 0.13, "magnetic_order": "antiferromagnetic", "net_spin_moment_μB_per_formula_unit": 0.0, "largest_atomic_spin_moment_μB": 6.84}, "structure": {"cell": {"a": 9.766, "b": 9.86, "c": 7.371}, "sites": [["Li", "4a", 0, 0, 0], ["Eu", "4a", 0, 0, 0.4737], ["P", "4b", 0.25, 0.2094, 0.9849], ["Se", "4b", 0.25, 0.0234, 0.16], ["Se", "4b", 0.25, 0.3907, 0.1607], ["Se", "8c", 0.0596, 0.2088, 0.8193]], "relaxed_in": "r²SCAN+D4", "starting_structure": "a calculated one from the Materials Project", "before_relaxation": {"space_group": "Ama2", "cell": {"a": 9.713, "b": 10.012, "c": 7.593}, "sites": [["Li", "4a", 0, 0, 0], ["Eu", "4a", 0, 0, 0.4746], ["P", "4b", 0.25, 0.2159, 0.9989], ["Se", "4b", 0.25, 0.0291, 0.1695], ["Se", "4b", 0.25, 0.3995, 0.1691], ["Se", "8c", 0.0569, 0.213, 0.8348]]}}, "notes_on_the_results": {"notes": ["Relaxed LiEuPSe₄: space group Ama2, 14 atoms in the primitive cell, 25.35 Å³ per atom, 4.73 g/cm³", "Neighbours: Li has 4 Se (2 at 2.52 and 2 at 2.72 Å) and 1 Eu at 3.49 Å [LiSe₄, with angles of 87, 116, 120 and 129°]. Eu has 8 Se at 3.00 to 3.37 Å and 1 Li at 3.49 Å. P has 4 Se (1 at 2.21, 2 at 2.22 and 1 at 2.24 Å). Se1 has 1 P at 2.24 Å, 2 Li at 2.72 Å and 2 Eu at 3.37 Å. Se2 has 1 P at 2.21 Å and 2 Eu at 3.00 Å. Se3 has 1 P at 2.22 Å, 1 Li at 2.52 Å and 2 Eu at 3.14 and 3.33 Å. The shortest Eu–P distance is 3.77 Å.", "Formation energy: −1.051 eV per atom, from bcc Li (space group Im-3m), distorted bcc Eu (space group Cmme, antiferromagnetic in r²SCAN+D4), black P (space group Cmce; measured enthalpies usually start from red P or else from white P, which lies higher) and trigonal Se (space group P3_121).", "Magnetism: antiferromagnetic, with no net moment. Spins are parallel out to 4.88 Å, and opposed in all of the Eu–Eu pairs at 6.16 Å and in none at 7.37 Å. The spins form alternating (010) layers, 4.9 Å apart. The pairs that Se bridges at over 140° are Eu–Se–Eu at 6.16 Å (144°), all opposed. The moments within atomic spheres, whose radii are about 0.4 of each atom's shortest bond and so grow with it, are Eu ±6.84 μB.", "This is the lowest state found from nine collinear starts. On the structure relaxed from parallel spins, rougher runs with fewer k-points give the states these energies in meV per Eu, by the share of Eu–Eu pairs that are opposed: this order (none at 4.88 Å and all at 6.16 Å), −1.8; none at 4.88 Å and half at 6.16 Å, −1.3; half at 4.88 Å and half at 6.16 Å, −1.0; half at 4.88 Å and all at 6.16 Å, −0.9; parallel, 0. With the full k-points, and relaxed only where that promised a gain, this state lies 2.2 meV per Eu below parallel spins. Relaxing this order promised next to no gain, so its structure is the one to which the parallel start relaxed. The list leaves out further states, from −0.9 up.", "Band gap (r²SCAN+D4): 0.13 eV, direct. That is in the zone of the magnetic cell, which is twice as large as the crystal's primitive cell and folds its bands. But r²SCAN puts europium's filled 4f states too high, so the real gap may be much wider."], "on_the_method": {"caveats": ["Band gap (r²SCAN+D4): 0.13 eV, direct. That is in the zone of the magnetic cell, which is twice as large as the crystal's primitive cell and folds its bands. But r²SCAN puts europium's filled 4f states too high, so the real gap may be much wider."]}}, "run_times": {"this_calculation": ["r²SCAN+D4 single point (14 atoms, 32 k-points, spin-polarised): 18 s on 4 vCPUs (AMD EPYC).", "r²SCAN+D4 single point, 15 runs (spin-polarised): from 10 s (14 atoms, 108 k-points, light settings) to 62 s (28 atoms, 128 k-points) on 16 vCPUs, summing to 8.9 min.", "r²SCAN+D4 relaxation (14 atoms, 108 k-points, spin-polarised, 6 steps): 54 s on 16 vCPUs (Intel Xeon).", "r²SCAN+D4 single point with band energies, 2 runs (28 atoms, 128 k-points, spin-polarised): 1.9 min (bands at 8 k-points) and 2.1 min (bands at 55 k-points) on 16 vCPUs (AMD EPYC).", "Together these used 3.7 vCPU-hours."]}}